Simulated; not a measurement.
{"formula": "RbCuBr2F", "space_group": "P2_1/m", "property": "relaxed structure and formation energy", "method": {"name": "r²SCAN+rVV10", "program": "dft"}, "notes": ["A learned potential took the relaxation's first steps, and DFT finished it. No distortion of lower symmetry was looked for, except any that an order of spins or orbitals brings, so the crystal may be unstable against one.", "The hull is built from a list of measured and predicted phases of these elements, in the same method. Most of those were relaxed by a learned potential and then loosely by DFT, which in a few left the potential's cell as it was.", "In our tests the cohesive energies of 22 transition metals missed by 0.4 eV per atom on average, and a compound carries its elements' errors in proportion.", "A label such as Br1 counts that element's sites, in the structure's order.", "The formation energy is relative to bcc Rb, fcc Cu, solid Br₂ and F₂ molecules.", "Our list of phases has no other structure of this formula, so none was compared.", "Its gap is called direct or indirect in the zone of the magnetic cell, which is twice as large as the crystal's primitive cell and folds its bands.", "Without a U, the gap in r²SCAN+rVV10 of a compound with moments on an open d shell can be several times too narrow.", "r²SCAN+rVV10 can choose the wrong magnetic order, or give one to a crystal that really has none."], "caution": "Some of these results are doubtful; see the notes after them.", "structure": {"cell": {"a": 7.25, "b": 4.322, "c": 8.167, "beta": 106.84}, "sites": [["Rb", "2e", 0.1056, 0.25, 0.3159], ["Cu", "2e", 0.3804, 0.25, 0.7826], ["Br", "2e", 0.6013, 0.25, 0.3714], ["Br", "2e", 0.7025, 0.25, 0.9506], ["F", "2e", 0.1172, 0.25, 0.6868]], "relaxed_in": "r²SCAN+rVV10", "before_relaxation": {"source": "a calculated one from the Alexandria database", "space_group": "P2_1/m", "cell": {"a": 7.24, "b": 4.673, "c": 8.685, "beta": 106.54}, "sites": [["Rb", "2e", 0.0594, 0.25, 0.307], ["Cu", "2e", 0.4156, 0.25, 0.7442], ["Br", "2e", 0.5724, 0.25, 0.3607], ["Br", "2e", 0.7284, 0.25, 0.9136], ["F", "2e", 0.1457, 0.25, 0.6575]]}}, "values": {"formation_energy_eV_per_atom": -1.469, "energy_above_hull_meV_per_atom": 52, "cohesive_energy_eV_per_atom": 3.23, "band_gap_eV": 0.67, "gap_is_direct": false, "least_direct_gap_eV": 0.68, "density_g_per_cm3": 4.44, "volume_Å3_per_atom": 24.49, "magnetic_order": "antiferromagnetic", "kind_of_order_is_decided_in_this_method": true, "net_moment_μB_per_formula_unit": 0.0, "dimensions_of_bonding": 3, "is_polar": false, "nearest_neighbours_Å": {"Cu–F": 1.84, "Cu–Br": 2.34, "Rb–F": 2.69}, "neighbours": {"Rb": "3 F (2 at 2.69 and 1 at 3.01 Å) and 6 Br at 3.49 to 3.62 Å [1 more Br at 3.81 Å]", "Cu": "1 F at 1.84 Å and 5 Br (1 at 2.34, 2 at 2.52 and 2 at 3.25 Å)", "Br1": "2 Cu at 2.52 Å (118° apart) and 3 Rb (1 at 3.49 and 2 at 3.54 Å)", "Br2": "3 Cu (1 at 2.34 and 2 at 3.25 Å) and 3 Rb (1 at 3.52 and 2 at 3.62 Å)", "F": "1 Cu at 1.84 Å and 3 Rb (2 at 2.69 and 1 at 3.01 Å)"}, "shortest_distances_of_other_pairs_Å": {"Rb–Cu": 3.75}, "lowest_mixture_of_other_formulas": [{"formula": "RbCuBr3", "space_group": "I4/mcm", "share_of_atoms": 0.667, "formation_energy_eV_per_atom": -1.071, "structure_is_from": "OQMD"}, {"formula": "RbCuF3", "space_group": "I4/mcm", "share_of_atoms": 0.333, "formation_energy_eV_per_atom": -2.422, "structure_is_from": "the Materials Project"}], "energy_above_that_mixture_meV_per_atom": 52}, "notes_on_the_results": {"notes": ["The crystal's relaxation moved far from the starting structure.", "Through its 5 Br and 1 F, Cu shares edges with 4 Cu. That count leaves out Rb."], "on_the_method": {"known_error": "On compounds with a large volume per atom in our tests, it missed measured formation enthalpies by 0.06 eV per atom and volumes by 1.7% on average. Its competing phases and elements may have used any of our builds. Put on one zero, their energies agreed within 0.13 meV per atom in nine of ten, but about one magnetic run in fifty ended in another state."}}, "run_times": {"relaxation_and_ground_state": ["The learned potential PET-MAD, first guess at the structure, which DFT may not use (10 atoms): 10 s on 4 vCPUs (AMD EPYC).", "r²SCAN+rVV10 single point, 7 runs (10 atoms): from 8 s (50 k-points, light settings) to 16 s (36 k-points, spin-polarised) on 4 vCPUs (Intel Xeon), summing to 88 s.", "r²SCAN+rVV10 single point, 19 runs (spin-polarised): from 4 s (10 atoms, 72 k-points, light settings) to 24 s (20 atoms, 80 k-points) on 16 vCPUs, summing to 3.8 min.", "r²SCAN+rVV10 relaxation, 2 runs (10 atoms, spin-polarised): 8 s (80 k-points, 2 steps) and 14 s (72 k-points, 8 steps) on 16 vCPUs (AMD EPYC).", "r²SCAN+rVV10 single point with band energies, 2 runs (20 atoms, 80 k-points, spin-polarised): 24 s (bands at 96 k-points) and 64 s (bands at 56 k-points) on 16 vCPUs.", "Together these used 97 vCPU-minutes."]}}